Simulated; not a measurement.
{"material": "amorphous SiO₂/largely crystalline HfO₂ with an oxide layer of 75% Eu and 25% U", "family": "dipole layers between amorphous silica and largely crystalline hafnia", "design": {"dopant": "Eu", "codopant": "U", "share": 25}, "added_cations_1e14_per_cm2": {"Eu": 5.44, "U": 1.81}, "method": "Learned potentials made this structure. NEP89 quenched the two films, and PET-MAD relaxed them, and then, with every mass set to 25 u, melted the middle of the stack at 5000 K, held it at 3200 K for 4.5 ps, cooled it to 1400 K in 9 ps and then to 100 K, and relaxed it. r²SCAN in VASP at 420 eV (PAW, Γ point, dipole correction) then relaxed it for up to 12 steps, towards 0.12 eV/Å. Atoms tagged 0 stayed where the potentials put them, and those tagged 2 moved as one body. A threshold shift is the vacuum step of a blank, which is the same stack with a layer of HfO₂, less this stack's. The learned potential is poor for open 4f shells, so it melted Y in place of Eu, and only the DFT relaxation tells the two apart. There Eu is trivalent, with its 4f electrons held in the core, so their levels are left out of the gap. Our DFT code has no PAW file of Eu, Gd or Yb with 4f in the core, so VASP calculated these cells. The undoped ones are our DFT code's.", "check_against_measurements": "This method missed its check: for six elements, differences between mean shifts were 0.32 V off, where 0.25 was allowed and predicting no change gives 0.44. That supports a large change's direction, and not its size. The other quantities are unchecked. No measured shift was compared for Eu. No measured shift was compared for U.", "limits": "There is no silicon channel, gate metal or fixed charge, and the layer was put at the interface by hand. The potentials have no explicit long-range electrostatics. PET-MAD's energies favour large dipoles more than r²SCAN's do, so it probably exaggerates differences between layers. The slab's free faces can set its gap. The melt's height is fixed by an assumed volume for each oxide, which the added thickness mostly repeats.", "note": "This is one small glass. Its step scatters from glass to glass by 0.6 to 1.2 V, depending on the layer, so only the mean of many is a prediction. A state's shares are of its weight inside VASP's PAW spheres, and another division would give other shares.", "zero_of_the_shifts": "The blank only adds HfO₂ to HfO₂, which should shift nothing, yet its vacuum step lies 0.26 ± 0.05 V from that of the stack with no layer, for an unknown cause. So the zero of these shifts is unsure by about that much, and those from the blank were mostly more negative than the measured ones.", "threshold_shift_of_all_cells_V": {"mean": -0.337, "standard_error": 0.071, "cells": 123, "mean_from_the_stack_with_no_layer": -0.099}, "r2SCAN": {"vacuum_step_hafnia_less_silica_eV": -1.874, "slab_gap_eV": 1.065, "highest_filled_state_shares": {"O": 0.95, "Si": 0.01, "Hf": 0.0, "Eu": 0.04, "U": 0.0}, "lowest_empty_state_shares": {"O": 0.01, "Si": 0.0, "Hf": 0.0, "Eu": 0.0, "U": 0.99}, "threshold_shift_V": 0.052, "largest_force_left_eV_per_angstrom": 0.35, "dopants": {"Eu": {"effective_coordination_number": 5.47, "oxygen_bond_angstrom": 2.306, "share_of_its_oxygens_on_Si": 0.47, "share_of_its_oxygens_on_Hf": 0.5}, "U": {"effective_coordination_number": 4.7, "oxygen_bond_angstrom": 2.008, "share_of_its_oxygens_on_Si": 0.55, "share_of_its_oxygens_on_Hf": 0.18}}, "Si_O_Si_bridges": 39, "oxygens_on_one_Si": 18, "O_O_bonds": 0}, "structure_from_the_learned_potentials": {"cell_angstrom": [10.5, 10.5, 30.0], "elements": "O O Si O O O O O O Si Si Si Si O O Si O Si O O O Si Si O O Si O O Si O O O O Si O Si Si O O Si O O O O O O O O Si O O O Si O O O O Si Si Si Si O Si Si O O O O O Si O O Hf O O Hf O Hf Hf O O O Hf Hf O O Hf O Hf O Hf O O O Hf O Hf O O O O O Hf O O O O O O O O O O O O O O O O Hf O O Hf Hf O O O Hf O O Hf Hf O O O Hf O O Hf Hf O Hf Hf Hf O O Eu U O O O O Eu O U O O O Eu O Eu O Eu O O O Eu", "tags": "11001001010010001110111011101010100111100110100101100101011000010011101021212121212121112222221211111221222211121111211111121122221122221221212211111111111111111111111", "positions_angstrom": [[10.034, 4.347, 13.471], [4.486, 8.566, 10.149], [0.344, 5.976, 6.411], [9.718, 9.804, 5.6], [4.83, 2.588, 10.696], [4.152, 6.838, 8.098], [7.251, 0.693, 5.484], [9.829, 6.988, 13.716], [0.529, 8.757, 7.718], [6.01, 9.622, 14.153], [0.458, 9.596, 9.09], [3.5, 6.407, 6.671], [4.889, 7.934, 16.422], [6.832, 5.11, 6.961], [0.654, 3.058, 8.143], [5.507, 4.121, 6.83], [7.155, 10.13, 9.955], [8.128, 8.957, 10.512], [8.186, 5.597, 9.341], [6.113, 8.684, 8.104], [2.373, 2.325, 9.913], [4.921, 4.052, 9.895], [7.406, 5.931, 10.685], [4.323, 5.068, 6.214], [0.714, 10.119, 12.753], [2.014, 9.911, 11.76], [10.102, 9.035, 15.547], [5.189, 3.599, 8.338], [0.821, 2.1, 9.475], [5.562, 2.706, 5.958], [6.276, 8.038, 17.317], [8.28, 10.356, 7.687], [6.276, 0.736, 14.188], [6.818, 10.139, 8.37], [4.544, 0.043, 5.568], [2.789, 3.346, 14.144], [3.339, 2.207, 11.201], [5.55, 9.187, 12.657], [9.561, 9.014, 9.779], [5.759, 1.071, 6.121], [3.595, 9.379, 7.718], [4.529, 6.75, 12.149], [6.116, 4.967, 10.582], [9.48, 6.137, 7.341], [2.786, 5.446, 17.139], [8.721, 3.647, 7.691], [3.735, 7.748, 5.709], [1.564, 9.418, 10.272], [0.486, 8.895, 6.084], [8.348, 5.648, 11.956], [7.28, 7.576, 10.606], [1.92, 6.02, 6.889], [4.563, 8.34, 8.522], [7.667, 2.988, 15.293], [1.916, 9.595, 5.639], [4.834, 6.458, 15.779], [0.292, 7.362, 5.515], [4.471, 8.281, 11.788], [7.508, 1.415, 15.068], [8.717, 0.44, 6.216], [3.476, 9.358, 6.09], [0.119, 4.393, 5.932], [10.071, 3.192, 6.926], [9.852, 5.709, 12.613], [9.642, 1.796, 6.214], [0.574, 0.648, 8.714], [2.951, 8.716, 12.303], [3.11, 3.287, 12.476], [7.26, 0.767, 16.568], [8.234, 5.179, 7.828], [8.49, 9.325, 12.074], [5.866, 0.78, 7.717], [6.601, 5.854, 22.99], [10.053, 5.552, 20.909], [4.853, 6.967, 22.698], [6.751, 6.601, 18.798], [6.6, 4.481, 24.462], [4.847, 4.325, 20.322], [1.354, 3.19, 24.09], [6.601, 5.588, 20.757], [3.103, 4.481, 24.46], [8.435, 7.959, 18.745], [8.353, 8.44, 24.085], [3.155, 1.67, 19.245], [1.355, 9.696, 22.503], [1.358, 2.624, 18.875], [8.354, 4.047, 20.432], [10.235, 0.165, 17.393], [3.101, 5.854, 22.987], [3.102, 9.731, 24.462], [10.102, 0.607, 22.985], [10.102, 4.484, 24.462], [3.103, 2.04, 24.516], [6.603, 7.29, 24.514], [1.386, 9.398, 20.374], [1.354, 4.445, 22.506], [10.073, 6.752, 19.207], [3.194, 8.306, 20.267], [4.774, 5.88, 18.86], [4.544, 3.131, 18.449], [3.598, 8.202, 17.418], [8.351, 4.445, 22.507], [8.353, 3.19, 24.089], [10.105, 8.28, 20.621], [10.103, 2.042, 24.514], [3.102, 7.29, 24.512], [4.853, 1.719, 22.699], [10.103, 7.293, 24.513], [10.058, 2.997, 20.635], [8.243, 0.107, 18.962], [3.101, 0.36, 20.911], [8.351, 9.695, 22.502], [0.255, 4.062, 16.121], [10.256, 0.316, 20.705], [4.746, 0.36, 18.861], [6.382, 8.252, 20.168], [8.352, 6.97, 22.698], [3.084, 5.591, 20.773], [6.578, 0.239, 20.895], [4.591, 4.698, 16.694], [1.835, 0.098, 18.774], [6.552, 3.081, 20.33], [10.154, 1.409, 18.961], [6.602, 0.604, 22.989], [1.199, 5.5, 19.023], [3.172, 3.066, 20.688], [10.102, 9.733, 24.455], [1.354, 8.44, 24.086], [4.852, 9.692, 22.504], [1.354, 1.722, 22.699], [8.212, 9.301, 20.422], [1.3, 4.076, 20.438], [4.853, 4.443, 22.504], [6.603, 2.04, 24.515], [6.603, 9.731, 24.46], [4.853, 8.438, 24.088], [8.623, 2.764, 18.491], [8.352, 1.721, 22.698], [3.102, 0.605, 22.99], [2.883, 6.709, 18.897], [1.352, 6.97, 22.697], [4.853, 9.574, 20.416], [10.102, 5.856, 22.99], [4.853, 3.189, 24.087], [1.161, 8.038, 18.613], [7.469, 8.982, 14.678], [2.725, 5.619, 11.886], [0.974, 5.742, 15.734], [8.902, 0.872, 14.253], [6.558, 5.052, 17.294], [3.546, 4.816, 10.13], [1.655, 7.473, 15.537], [1.497, 9.376, 16.909], [4.922, 9.114, 15.271], [9.464, 9.137, 13.751], [9.898, 6.349, 16.981], [1.662, 2.226, 14.316], [0.592, 5.998, 11.649], [6.6, 1.578, 18.703], [0.001, 2.209, 10.87], [10.386, 2.253, 13.073], [4.008, 3.412, 15.232], [8.303, 9.413, 16.992], [2.257, 4.93, 14.151], [8.472, 5.398, 18.925], [2.986, 0.733, 11.802], [8.554, 4.281, 16.819]]}, "structure_after_r2SCAN": {"cell_angstrom": [10.5, 10.5, 30.0], "elements": "O O Si O O O O O O Si Si Si Si O O Si O Si O O O Si Si O O Si O O Si O O O O Si O Si Si O O Si O O O O O O O O Si O O O Si O O O O Si Si Si Si O Si Si O O O O O Si O O Hf O O Hf O Hf Hf O O O Hf Hf O O Hf O Hf O Hf O O O Hf O Hf O O O O O Hf O O O O O O O O O O O O O O O O Hf O O Hf Hf O O O Hf O O Hf Hf O O O Hf O O Hf Hf O Hf Hf Hf O O Eu U O O O O Eu O U O O O Eu O Eu O Eu O O O Eu", "tags": "11001001010010001110111011101010100111100110100101100101011000010011101021212121212121112222221211111221222211121111211111121122221122221221212211111111111111111111111", "positions_angstrom": [[9.989, 4.674, 13.835], [4.478, 8.528, 10.133], [0.344, 5.976, 6.411], [9.718, 9.804, 5.6], [4.886, 2.47, 10.622], [4.152, 6.838, 8.098], [7.251, 0.693, 5.484], [9.628, 7.246, 13.156], [0.529, 8.757, 7.718], [5.996, 9.513, 14.027], [0.458, 9.596, 9.09], [3.5, 6.407, 6.671], [4.865, 7.692, 16.222], [6.832, 5.11, 6.961], [0.654, 3.058, 8.143], [5.507, 4.121, 6.83], [7.115, 10.09, 9.949], [8.121, 8.951, 10.513], [8.126, 5.665, 9.312], [6.113, 8.684, 8.104], [2.39, 2.204, 9.899], [4.943, 3.969, 9.893], [7.396, 5.857, 10.707], [4.323, 5.068, 6.214], [0.767, 10.056, 12.673], [2.073, 9.802, 11.704], [10.095, 8.864, 15.346], [5.189, 3.599, 8.338], [0.83, 2.1, 9.462], [5.562, 2.706, 5.958], [6.243, 7.775, 17.117], [8.28, 10.356, 7.687], [6.22, 0.636, 14.042], [6.818, 10.139, 8.37], [4.544, 0.043, 5.568], [2.827, 3.108, 14.057], [3.408, 2.056, 11.135], [5.544, 9.134, 12.535], [9.562, 9.005, 9.794], [5.759, 1.071, 6.121], [3.595, 9.379, 7.718], [4.642, 6.666, 12.107], [6.118, 4.885, 10.592], [9.48, 6.137, 7.341], [2.776, 5.223, 16.996], [8.721, 3.647, 7.691], [3.735, 7.748, 5.709], [1.588, 9.345, 10.225], [0.486, 8.895, 6.084], [8.356, 5.313, 11.898], [7.392, 7.521, 10.797], [1.92, 6.02, 6.889], [4.563, 8.34, 8.522], [7.692, 2.89, 14.897], [1.916, 9.595, 5.639], [4.795, 6.213, 15.58], [0.292, 7.362, 5.515], [4.486, 8.185, 11.736], [7.458, 1.314, 14.883], [8.717, 0.44, 6.216], [3.476, 9.358, 6.09], [0.119, 4.393, 5.932], [10.071, 3.192, 6.926], [9.8, 5.71, 12.553], [9.642, 1.796, 6.214], [0.574, 0.648, 8.714], [2.944, 8.55, 12.26], [3.223, 3.093, 12.436], [7.259, 0.71, 16.387], [8.234, 5.179, 7.828], [8.417, 9.618, 11.987], [5.866, 0.78, 7.717], [6.546, 5.596, 22.748], [9.997, 5.318, 20.68], [4.798, 6.71, 22.457], [6.699, 6.378, 18.625], [6.545, 4.223, 24.22], [4.794, 4.098, 20.114], [1.299, 2.933, 23.848], [6.54, 5.386, 20.541], [3.048, 4.224, 24.219], [8.373, 7.739, 18.57], [8.298, 8.183, 23.844], [3.09, 1.444, 19.067], [1.3, 9.438, 22.261], [1.32, 2.405, 18.693], [8.333, 3.835, 20.202], [10.203, 0.022, 17.177], [3.046, 5.596, 22.746], [3.047, 9.473, 24.22], [10.048, 0.35, 22.744], [10.047, 4.226, 24.221], [3.048, 1.783, 24.275], [6.548, 7.032, 24.273], [1.323, 9.178, 20.151], [1.299, 4.187, 22.264], [10.025, 6.541, 18.998], [3.142, 8.095, 20.032], [4.725, 5.658, 18.655], [4.488, 2.924, 18.282], [3.573, 7.948, 17.216], [8.296, 4.188, 22.265], [8.298, 2.932, 23.848], [10.057, 8.065, 20.391], [10.048, 1.784, 24.272], [3.047, 7.032, 24.271], [4.798, 1.461, 22.458], [10.048, 7.035, 24.272], [10.019, 2.775, 20.429], [8.235, -0.091, 18.787], [3.051, 0.128, 20.694], [8.296, 9.437, 22.26], [0.349, 3.738, 16.172], [10.236, 0.095, 20.496], [4.644, 0.12, 18.638], [6.311, 8.045, 19.935], [8.297, 6.712, 22.456], [3.031, 5.361, 20.547], [6.507, 0.007, 20.656], [4.574, 4.481, 16.559], [1.773, -0.108, 18.584], [6.51, 2.908, 20.15], [10.112, 1.207, 18.768], [6.547, 0.347, 22.748], [1.146, 5.297, 18.817], [3.123, 2.845, 20.492], [10.047, 9.476, 24.214], [1.299, 8.183, 23.844], [4.797, 9.434, 22.263], [1.299, 1.464, 22.457], [8.148, 9.071, 20.205], [1.252, 3.85, 20.213], [4.798, 4.185, 22.262], [6.548, 1.782, 24.274], [6.548, 9.474, 24.219], [4.798, 8.18, 23.846], [8.603, 2.584, 18.314], [8.297, 1.463, 22.456], [3.047, 0.347, 22.748], [2.841, 6.492, 18.717], [1.297, 6.712, 22.456], [4.783, 9.345, 20.193], [10.047, 5.598, 22.748], [4.798, 2.932, 23.846], [1.121, 7.818, 18.394], [7.48, 8.919, 14.513], [2.78, 5.521, 11.916], [0.982, 5.427, 15.662], [8.905, 0.776, 14.156], [6.501, 4.783, 17.148], [3.549, 4.695, 10.13], [1.564, 7.172, 15.288], [1.523, 9.182, 16.661], [4.921, 8.929, 15.121], [9.463, 9.226, 13.571], [9.845, 6.144, 16.78], [1.58, 2.104, 14.159], [0.581, 5.681, 11.623], [6.521, 1.386, 18.52], [0.003, 2.29, 10.858], [10.229, 2.444, 13.054], [4.011, 3.103, 15.174], [8.281, 9.222, 16.806], [2.322, 4.691, 14.095], [8.423, 5.214, 18.727], [3.106, 0.565, 11.722], [8.532, 4.101, 16.582]]}, "run_times": ["melt and quench of 2 cells with the learned potential PET-MAD, 64 runs (167 atoms): 3,577 to 6,317 s each on 4 vCPUs (AMD EPYC, Intel Xeon).", "r²SCAN relaxation in VASP, 128 runs (167 atoms): 1,064 to 16,756 s each on 16 vCPUs (AMD EPYC, Intel Xeon).", "HSE06 single point in VASP, 4 runs (167 atoms): 1,799 to 2,546 s each on 16 vCPUs (AMD EPYC)."]}